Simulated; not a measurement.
{"formula": "Rb2Sc2Sb2S", "space_group": "I4/mmm", "property": "optical response and colour of a metal", "method": {"name": "r²SCAN+rVV10", "program": "dft", "known_error": "In our tests on 21 metals, its reflectance near 633 nm missed the measured one by 4 percentage points in the median, but by 19 to 28 in copper, TiN and AuAl₂, and in an earlier test by 38 in VN."}, "notes": ["The spectrum is that of independent particles, without local fields or spin–orbit coupling. The free electrons' damping isn't calculated, but taken as 0.1 eV. The transitions between bands are smeared by 0.1 eV, and their lifetimes, which would smooth peaks and dips, are left out.", "A reflectance is a flat surface's at normal incidence, and the colour is that of its mirror reflection in daylight. They and ε are means over polarisations. The film is free-standing and has that mean ε, and the sunlight is AM1.5G. The sphere is far smaller than the wavelength, and a value for a range is a mean over photon energy. The dip is the lowest clear local minimum from 390 to 750 nm, and its place is only rough."], "caution": "Some of these results are doubtful; see the notes after them.", "structure": {"cell": {"a": 4.924, "c": 18.251}, "sites": [["Rb", "4e", 0, 0, 0.1815], ["Sc", "4c", 0, 0.5, 0], ["Sb", "4e", 0, 0, 0.3955], ["S", "2a", 0, 0, 0]], "relaxed_in": "r²SCAN+rVV10", "starting_structure": "a calculated one from the Alexandria database"}, "values": {"unscreened_plasma_energy_of_free_electrons_eV": null, "polarisation_of_plasmon_and_onset": "none, as they are those of the mean ε", "lowest_plasmon_eV": null, "interband_onset_eV": null, "reflectance_percent": {"450 nm": 41, "550 nm": 36, "633 nm": 30, "650 nm": 30}, "permittivity_at_633_nm": {"ε1": 8.4, "ε2": 6.4}, "dip_in_reflectance": {"wavelength_nm": 630, "reflectance_percent": 30}, "interband_ε2": {"0.5 eV": 1.7, "0.75 eV": 2.7, "1 eV": 3.4, "1.25 eV": 6.2, "1.5 eV": 7.1, "2 eV": 6.3, "3 eV": 7.2, "5 eV": 4.0}, "colour_CIELAB": {"L*": 65, "a*": -4, "b*": -5, "C*": 6}, "sunlight_absorbed_by_an_opaque_piece_percent": 67, "daylight_through_a_10_nm_film_percent": 43, "width_of_hyperbolic_range_eV": 0.0, "absorption_of_a_small_sphere_in_water_um2_per_um3": {"400 to 700 nm": 14, "700 to 1350 nm": 4.0}, "mean_interband_ε2_from_800_to_2500_nm": 4.4}, "ground_state": {"method": "r²SCAN+rVV10", "program": "dft", "energy_above_hull_meV_per_atom": 0, "magnetic_order": "none"}, "notes_on_the_results": {"notes": ["In this method it is a semimetal, whose few free carriers depend on how the Fermi level is smeared. Their plasma energy comes out about 1.3 eV (1.4 across c and 1.1 along c), which is too rough to count as a value, and the plasmon gets none either.", "Up to 8 eV, the mean ε₂ of the transitions between bands has local peaks of 7.5 at 1.4 eV, 11 at 2.6 eV, 11 at 3.6 eV and 6.2 at 5.4 eV. It is already over 1 at 0.3 eV, the lowest energy that is looked at, so no onset is given.", "At 633 nm, by axis, ε is 9.5 + 7.8i across c and 6.4 + 3.7i along c. Depending on the polarisation, it reflects 34% across c and 23% along c, a contrast of 11 points.", "Between 0.5 and 5 eV, a small sphere of it in water absorbs with its most prominent peak at 4.21 eV, where its cross-section for each volume is 65 μm² per μm³ and ε is −0.72 + 3.5i for the polarisation that absorbs most. The sphere's plasmon needs ε₁ near −3.5 and a small ε₂.", "From 4.36 eV to 5.27 eV, ε₁ is negative for one polarisation and positive for another, and that is the widest of several such stretches. But to count as hyperbolic it has to be larger in size than ε₂ in both, and no such range is 0.05 eV wide. Within that stretch it comes nearest at 4.56 eV, where ε is 1.3 + 2.5i across c and −2.5 + 6.4i along c."]}, "run_times": {"this_property": ["r²SCAN+rVV10 single point with independent-particle optics (7 atoms, 392 k-points, 196-point k-mesh for the optics, 109 bands, k·p interpolation between the k-points): 45 s on 4 vCPUs (Intel Xeon)."]}}